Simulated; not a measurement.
{"kind": "a ferroelectric domain wall's energy and its barrier to moving", "material": "GaN", "phase": "wurtzite (P6₃mc), whose non-polar parent has flat hexagonal layers. That phase is assumed, and needn't be the stable one, nor switch in practice", "condition": "a bulk crystal strained across its polar axis, by +4% in both directions, with c relaxed, as in a film", "wall": "180° wall on (11-20), the armchair inversion boundary", "method": "Plane-wave PAW DFT at 0 K, with no applied field and no zero-point energy, in our DFT code, whose builds are named with the runs below. The main method is r²SCAN+rVV10, on whose forces the structures were relaxed. The periodic cell has 60 sites and two walls, and is 25 Å long. Its first two vectors are the single domain's, and its third was free, under that domain's own stress, so that the energies are enthalpies. The two domains were joined at a plane and relaxed, from 3 starts. The learned potential PET-MAD then relaxed 15 shaken or shifted copies of one wall, and found no other low form that passed our tests. The step is a climbing elastic band of 7 images, on which one wall moves by 1.65 Å to its next like place, everywhere at once. PET-MAD relaxed 4 starting paths, and DFT 1 of them, with steps that the potential proposed. All that was done again in r²SCAN and PBEsol, each from its own relaxed crystal. The values in LDA and HSE06 are single points on the main method's structures, stretched to each one's own lattice, which tend to agree better than separate relaxations would. Our DFT code's energies are on a 4×4×1 k-mesh through Γ, where the relaxations had it shifted, at a cutoff of 540 eV (510 in HSE06). Its search for lower electronic states was on for each of those points, which were closed shells, without spin. A real wall moves far more easily, by small nuclei and with the help of heat.", "numerical_checks": "In a few early wurtzites and PbTiO₃, VASP's wall energies and barriers on the same structures lay within 3% of these. In 19 walls a search three times as wide changed no energy by over 0.1%, and lowered no barrier by over 3.4 mJ/m² (7%). In short cells of 17 wurtzites and PbTiO₃ the RPA's wall energies lay 3 to 14% over r²SCAN's, and its barriers within 9%. In AgI, CuI and CuBr its energies were 25 to 290% higher, and its barriers up to 41%. In nine fluorites its energies lay within 3%, but for the Pbca wall's, which were about 10 mJ/m² (35 to 71%) lower, and its barriers were up to 54% higher. In longer cells GaN's values moved by under 1%, and the energy and barrier of PbTiO₃'s 90° wall by 1.5 and 11%.", "series": ["The 180° wall on (11-20), the armchair inversion boundary, in bulk GaN that is strained across its polar axis, changing the biaxial strain"], "lab_check": "No measured barrier or binding energy was found, nor any directly measured wall energy, so those are unchecked. The main method met five of six marks on walls' structure and gap, which were set beforehand. At GaN's (10-10) wall one domain's Ga layers lie 7.5 pm along c from the other's N layers, against a measured 8 ± 1 (7% less), and the wall expands by 4.7 pm, against 0 ± 4, which is the miss (1.7% of the planes' spacing; Labat et al., doi:10.1021/acsnano.5b03857). That plane is lower than (11-20), as is seen. The gap there is unchanged within 0.4%, where luminescence suggests a fall of 0.55% (arXiv:1607.04036). That met its mark only barely, so small changes of a gap shouldn't be trusted. In GaN with 31% Sc, the steps between facing columns are 2% larger for the metals, and 15% smaller for N, than those imaged in a film that its authors modelled at that share (arXiv:2312.08645).", "wall_energy_mJ_per_m2": {"r²SCAN+rVV10": 308.4, "r²SCAN": 291.2, "PBEsol": 286.0, "LDA": 311.4, "HSE06": 282.2}, "barrier_to_one_step_mJ_per_m2": {"r²SCAN+rVV10": 240.5, "r²SCAN": 242.5, "PBEsol": 229.5, "LDA": 242.4, "HSE06": 243.1}, "agreement": "The methods agree on the sign of the wall's energy, and span 9% of the largest value. The methods agree on the sign of the barrier, and span 6% of the largest value.", "frame": "The wall lies in the xy plane, with the domain A above it and B below, and a step moves it upwards, so that B grows. From the non-polar parent, A's cations are shifted against its anions towards +x, and B's towards −x, and at a 90° wall both towards +z as well. A row is a line of atoms along x.", "in_r²SCAN+rVV10": {"single_domain": {"lattice_Å": {"a": 3.304, "c": 5.074}, "tensile_stress_GPa": {"a": 15.5, "c": 0.0}, "change_of_polarisation_as_the_wall_passes_by_Berry_phases_µC_per_cm2": 240.5}, "expansion_across_the_wall_pm": 6, "offset_of_A's_cation_lattice_from_B's_along_x_and_y_pm": [67, 0], "rows_across_the_wall": {"columns": "element, height above the wall (Å), shift along x (Å) from the middle of its three anions in the basal plane and the two along c", "rows": ["Ga -5.8 -0.579", "Ga -5.8 -0.579", "Ga -4.1 -0.581", "Ga -4.1 -0.581", "Ga -2.5 -0.580", "Ga -2.5 -0.580", "Ga -0.8 -0.458", "Ga -0.8 -0.458", "Ga 0.8 0.458", "Ga 0.8 0.458", "Ga 2.5 0.580", "Ga 2.5 0.580", "Ga 4.1 0.581", "Ga 4.1 0.581", "Ga 5.8 0.579", "Ga 5.8 0.579"]}, "bonds_and_charges": {"about": "An ion's neighbours are the counter-ions within 1.27 times the mean of its three shortest bonds.", "in_a_domain": {"Ga": {"ions_by_number_of_neighbours": {"4": 2}, "shortest_mean_longest_bond_Å": [1.958, 1.985, 1.994], "least_and_most_Bader_charge": [1.65, 1.65]}, "N": {"least_and_most_Bader_charge": [-1.65, -1.65]}}, "within_2.9_Å_of_the_wall": {"Ga": {"ions_by_number_of_neighbours": {"4": 8}, "shortest_mean_longest_bond_Å": [1.954, 1.982, 2.009], "least_and_most_Bader_charge": [1.65, 1.66]}, "N": {"least_and_most_Bader_charge": [-1.66, -1.65]}}, "the_same_at_the_top_of_the_step": {"Ga": {"ions_by_number_of_neighbours": {"4": 6}, "shortest_mean_longest_bond_Å": [1.943, 1.996, 2.422], "least_and_most_Bader_charge": [1.63, 1.67]}, "N": {"least_and_most_Bader_charge": [-1.68, -1.65]}}}, "step": {"wall's_area_in_the_cell_Å2": 29.0, "images'_energies_meV": [0, 168, 379, 436, 357, 436, 380, 165, 0], "share_of_the_step's_dipole_by_formal_charges": [0.0, 0.12, 0.24, 0.33, 0.5, 0.67, 0.76, 0.88, 1.0], "furthest_move": "Ga, by 0.63 Å", "order": "The cell's 2 moving rows go one after another.", "field_that_would_tilt_every_image_below_the_start_to_first_order_MV_per_cm": 22.0}}, "in_r²SCAN": {"lattice_Å": {"a": 3.311, "c": 5.087}, "tensile_stress_GPa": {"a": 15.3, "c": 0.0}, "change_of_polarisation_as_the_wall_passes_by_Berry_phases_µC_per_cm2": 240.2}, "in_PBEsol": {"lattice_Å": {"a": 3.31, "c": 5.086}, "tensile_stress_GPa": {"a": 14.5, "c": 0.0}, "change_of_polarisation_as_the_wall_passes_by_Berry_phases_µC_per_cm2": 240.2}, "band_edges": {"about": "On the k-mesh, with the potentials lined up in the middles of the domains.", "r²SCAN+rVV10": {"gap_of_a_single_domain_eV": 1.835, "gap_of_the_cell_with_walls_eV": 1.808, "shifts_of_its_valence_and_conduction_edges_eV": [0.03, 0.01]}, "HSE06": {"gap_of_a_single_domain_eV": 2.652, "gap_of_the_cell_with_walls_eV": 2.627, "shifts_of_its_valence_and_conduction_edges_eV": [0.03, 0.01]}}, "structure_in_r²SCAN+rVV10": {"about": "The atoms within 5.5 Å of the plane where the domains were joined, in Å.", "cell": [[5.074, 0.0, 0.0], [0.0, 5.723, 0.0], [0.0, 2.861, 24.895]], "atoms": ["Ga -0.259 1.815 -4.157", "Ga 2.279 3.719 -4.157", "N 0.321 3.722 -4.155", "N 2.858 1.812 -4.154", "Ga -0.258 4.677 -2.499", "Ga 2.279 0.857 -2.498", "N 0.325 0.857 -2.505", "N 2.862 4.677 -2.505", "Ga -0.238 1.837 -0.877", "Ga 2.299 3.697 -0.876", "N 0.314 3.717 -0.868", "N 2.851 1.817 -0.867", "Ga 0.389 4.697 0.884", "Ga 2.926 0.836 0.884", "N -0.163 0.855 0.875", "N 2.375 4.678 0.875", "Ga 0.409 1.815 2.506", "Ga 2.947 3.718 2.506", "N -0.173 3.717 2.512", "N 2.364 1.815 2.512", "Ga 0.409 4.675 4.164", "Ga 2.947 0.857 4.165", "N -0.170 0.860 4.162", "N 2.367 4.673 4.162"]}, "run_times": ["r²SCAN+rVV10 relaxation of the unit cell in our DFT code, with starts or steps proposed by the learned potential PET-MAD, and its Berry phases, 2 runs (4 atoms): 25 to 30 s each on 8 vCPUs (AMD EPYC).", "r²SCAN+rVV10 relaxations and elastic bands of a clean wall in our DFT code, with starts or steps proposed by the learned potential PET-MAD (60 atoms): 536 s on 8 vCPUs (AMD EPYC).", "r²SCAN+rVV10 single points in our DFT code, with a search for lower electronic states (60 atoms): 65 s on 8 vCPUs (AMD EPYC).", "LDA relaxation of the unit cell in our DFT code, with starts or steps proposed by the learned potential PET-MAD, and its Berry phases, 2 runs (4 atoms): 28 to 38 s each on 8 vCPUs (AMD EPYC).", "LDA single points in our DFT code, with a search for lower electronic states (60 atoms): 45 s on 8 vCPUs (AMD EPYC).", "HSE06 relaxation of the unit cell in our DFT code, with starts or steps proposed by the learned potential PET-MAD, 2 runs (4 atoms): 28 to 33 s each on 8 vCPUs (AMD EPYC).", "HSE06 single points in our DFT code, with a search for lower electronic states (60 atoms): 31 s on one H200.", "r²SCAN relaxation of the unit cell in our DFT code, with starts or steps proposed by the learned potential PET-MAD, and its Berry phases, 2 runs (4 atoms): 25 to 35 s each on 8 vCPUs (AMD EPYC).", "r²SCAN relaxations and elastic bands of a clean wall in our DFT code, with starts or steps proposed by the learned potential PET-MAD (60 atoms): 722 s on 8 vCPUs (AMD EPYC).", "r²SCAN single points in our DFT code, with a search for lower electronic states (60 atoms): 58 s on 8 vCPUs (AMD EPYC).", "PBEsol relaxation of the unit cell in our DFT code, with starts or steps proposed by the learned potential PET-MAD, and its Berry phases, 2 runs (4 atoms): 22 to 30 s each on 8 vCPUs (AMD EPYC).", "PBEsol relaxations and elastic bands of a clean wall in our DFT code, with starts or steps proposed by the learned potential PET-MAD (60 atoms): 520 s on 8 vCPUs (AMD EPYC).", "PBEsol single points in our DFT code, with a search for lower electronic states (60 atoms): 48 s on 8 vCPUs (AMD EPYC)."]}